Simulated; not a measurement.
{"formula": "Nb4VS8", "space_group": "P6_3/mmc", "property": "orbital make-up of the electronic states", "method": {"name": "r²SCAN, with Löwdin's projections of the states", "program": "our DFT code", "known_error": "In our tests on 61 crystals, our DFT code and VASP agreed within 0.05 eV on a centre and 1 point on a share nine times in ten, but another choice of orbitals often changes a share by 10 to 60% of itself, and typically moves a centre by 0.1 eV, or by 0.3 for an early metal's d and 0.7 for a metal's p."}, "notes": ["Our DFT code projects the states on free atoms' orbitals, made orthogonal by Löwdin's method, and our own script averages over energy, so counts and shares are approximate.", "A shell's centre is the mean energy of the middle 80% of its filled states, over all its element's atoms, and its marks are the means around their 10% and 90% points. Its count includes its share of the bonds, so a formally empty shell has one too.", "Energies are from the Fermi level, and states are counted down to −17 eV. A shell may have gaps between its marks, so its centre is a mean and needn't be a level. Weight in a distant band can pull a mark far out, and the centre too.", "Densities of states are of both spins, and are converged to about 5%, except beside narrow peaks and in dips. Those at the Fermi level are averaged over about 0.1 eV, so beside a steep edge they take in its tail.", "The rest of the states lies in shells that aren't named, such as most elements' outer s, or in no orbital, as between the atoms. Most metals' empty p shells aren't projected on, so their neighbours' counts and shares take in part of that weight.", "The remaining notes are on the crystal's structure and ground state.", "Without a U, r²SCAN can turn an insulating sulfide or selenide with moments into a metal, as r²SCAN did GaV₄S₈ in our tests, though most such metals had no gap in HSE06 either.", "r²SCAN can give a metal moments that are too large, or that the real one lacks, and can choose the wrong order."], "caution": "The crystal's structure or ground state is in some doubt; see the notes after the results.", "values": {"filled_shells": {"Nb 4d": {"electrons_per_atom": 4.1, "centre_eV": null, "lower_mark_eV": null, "upper_mark_eV": -0.4}, "V 3d": {"electrons_per_atom": 3.7, "centre_eV": -2.09, "lower_mark_eV": -5.8, "upper_mark_eV": -0.6}, "S 3p": {"electrons_per_atom": 4.4, "centre_eV": -3.77, "lower_mark_eV": -5.7, "upper_mark_eV": -1.9}}, "states_at_the_fermi_level_per_eV_per_atom": 0.36, "mean_states_per_eV_per_atom_in_ranges_from_the_fermi_level": {"−1.5 to 0 eV": 0.47, "−0.3 to 0 eV": 0.4, "0 to 0.3 eV": 0.23, "0 to 1.5 eV": 0.15}, "shares_at_the_fermi_level_percent": {"Nb 4d": 69, "S 3p": 19, "V 3d": 7, "the rest": 5}, "states_at_the_fermi_level_per_eV_per_atom_of_its_element": {"Nb 4d": 0.81, "V 3d": 0.34, "S 3p": 0.11}}, "structure": {"cell": {"a": 6.685, "c": 12.232}, "sites": [["Nb", "2b", 0, 0, 0.25], ["Nb", "6h", 0.4947, 0.9894, 0.25], ["V", "2a", 0, 0, 0], ["S", "4f", "1/3", "2/3", 0.1208], ["S", "12k", 0.1661, 0.3322, 0.6224]], "relaxed_in": "r²SCAN", "starting_structure": "a calculated one from the Materials Project"}, "ground_state": {"method": "r²SCAN", "program": "our DFT code", "energy_above_hull_meV_per_atom": 0, "magnetic_order": "ferromagnetic", "kind_of_order_is_decided_in_this_method": false}, "notes_on_the_results": {"notes": ["Part of Nb 4d lies far down, among the s bands, which pull its lower mark down to −9.1 eV, and can pull its centre too, which comes out at −3.07 eV, so neither is given as a value.", "Within 1.5 eV of the Fermi level the density of states, per eV and atom and averaged over about 0.1 eV, is highest (1.02) at −0.80 eV. It stays above half of that from −0.93 to −0.28 eV. Within 1.5 eV of the Fermi level it is lowest (0.062) at +0.40 eV.", "The remaining notes are on the crystal's structure and ground state.", "The magnetic order is undecided, since the lowest states are too close to rank with confidence."]}, "run_times": {"this_property": ["Our DFT code, r²SCAN single point with density of states, 2 runs (26 atoms, 864-point k-mesh for the density of states, spin-polarised): 2.9 min (108 k-points) and 3.9 min (405 k-points) on 16 vCPUs (AMD EPYC)."]}}